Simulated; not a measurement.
{"material": "amorphous Hf₆₂Si₃₈ oxide", "nominal_atomic_percent": {"Hf": 20.67, "O": 66.67, "Si": 12.67}, "how_its_cells_were_made": "The learned potential PET-MAD-S 1.6 cooled 6 melts of about 102 atoms (starting temperature 4100 to 4500 K) at 90 to 99 K/ps, with its pressure corrected to DFT's, to 45% of their starting temperature, and then to 300 K in a few ps. VASP, in r²SCAN+rVV10 without spin, then relaxed each glass's atoms and volume at 0 K. Springs kept the hot anions from pairing. So fast a quench leaves more disorder than a real glass has, and the composition may really crystallise or unmix.", "cell": "Number 3 of 6. One cell's values scatter about the glass's.", "atoms_in_the_cell": {"Hf": 21, "O": 68, "Si": 13}, "structure": {"method": "A learned potential's quench, last relaxed in r²SCAN+rVV10 by our DFT code.", "cubic_cell_side_angstrom": 10.923, "positions_angstrom": {"Hf": [[7.98, 1.22, 1.48], [4.8, 2.48, 0.18], [2.21, 3.65, 8.25], [0.6, 8.56, 3.94], [3.32, 7.45, 8.76], [10.65, 1.34, 9.39], [6.14, 8.5, 5.96], [6.85, 10.43, 9.46], [3.37, 0.58, 8.34], [8.76, 6.97, 2.47], [7.78, 2.6, 9.25], [7.09, 5.81, 10.86], [8.42, 10.2, 3.64], [0.02, 6.36, 7.43], [1.14, 9.47, 7.04], [8.93, 10.17, 7.07], [1.82, 5.6, 2.78], [5.19, 4.15, 7.81], [10.25, 4.63, 10.13], [7.78, 4.77, 5.89], [9.47, 8.07, 9.79]], "O": [[3.89, 2.62, 7.66], [7.84, 9.17, 5.3], [3.23, 5.58, 4.22], [1.74, 7.46, 7.54], [6.94, 0.03, 2.69], [6.05, 5.65, 9.04], [9.08, 1.58, 10.67], [1.57, 3.82, 6.39], [8.31, 4.18, 10.5], [8.38, 3.16, 4.94], [7.23, 2.83, 2.31], [2.41, 2.6, 4.17], [2.62, 9.74, 0.78], [5.42, 7.06, 4.76], [8.76, 5.89, 4.26], [0.62, 0.19, 0.1], [7.12, 9.35, 7.66], [7.56, 5.38, 1.99], [2.45, 3.95, 1.91], [5.67, 4.26, 0.79], [2.72, 9.53, 8.54], [10.85, 2.12, 5.15], [0.57, 2.98, 10.8], [10.78, 10.88, 7.87], [2.04, 1.25, 1.91], [8.72, 0.57, 5.48], [3.33, 0.98, 10.52], [9.21, 10.37, 1.45], [10.26, 8.33, 7.81], [5.22, 0.18, 8.59], [5.54, 4.68, 3.43], [3.27, 7.47, 10.73], [5.14, 7.78, 7.9], [7.27, 6.7, 6.88], [7.34, 3.81, 7.54], [3.05, 3.66, 10.36], [8.87, 9.89, 9.45], [9.87, 3.09, 8.74], [0.5, 4.45, 4.13], [9.61, 6.15, 8.94], [5.86, 7.03, 0.78], [9.86, 5.1, 6.2], [8.06, 0.91, 8.19], [10.81, 8.63, 0.22], [7.43, 7.56, 9.54], [10.71, 9.61, 5.53], [5.76, 3.07, 9.39], [0.89, 5.09, 8.77], [8.97, 6.72, 0.47], [6.33, 9.53, 0.21], [10.83, 6.46, 3.06], [6.57, 1.31, 10.81], [4.41, 2.12, 2.15], [0.34, 6.9, 5.38], [2.28, 9.07, 5.1], [3.57, 5.35, 8.18], [5.5, 4.76, 5.86], [2.22, 7.53, 2.31], [4.54, 8.71, 2.04], [9.29, 1.27, 3.2], [3.46, 0.3, 3.87], [0.88, 5.3, 0.59], [1.61, 1.77, 8.67], [9.59, 8.55, 3.39], [2.56, 0.19, 6.45], [7.26, 8.35, 2.5], [0.65, 9.91, 2.49], [4.78, 9.86, 5.67]], "Si": [[10.37, 5.71, 4.64], [1.79, 3.91, 0.44], [3.19, 8.31, 1.23], [6.46, 4.21, 2.23], [1.15, 3.16, 5.0], [6.03, 8.5, 1.42], [3.14, 1.66, 3.04], [4.82, 5.58, 4.56], [9.31, 1.88, 4.71], [10.73, 9.97, 1.12], [6.56, 7.02, 8.3], [2.22, 0.33, 0.61], [3.33, 10.34, 5.2]]}}, "density": {"method": "The volume that VASP's r²SCAN+rVV10 gave after the learned potential's quench.", "known_error": "It was 4% from the measured density (root mean square) in 45 oxide glasses and dense films.", "g_per_cm3": 6.63}, "thermal_conductivity": {"method": "Calculated by the harmonic theory of Allen and Feldman, in r²SCAN+rVV10 without spin, by our plane-wave PAW DFT code. That relaxed the cell's atoms again at its volume, to 0.003 eV/Å, and found its force constants by perturbation theory, at 500 eV and Γ. They were interpolated to 4×4×4 wavevectors, with the long-ranged forces of the Born charges. A mode's diffusivity sums its couplings to the others by the heat flux, and we gave that sum's delta function a Gaussian's standard deviation of 1.2 meV, which is four spacings of the lower half of the modes. The modes have Bose–Einstein statistics, and the structure is frozen at every temperature. Anharmonicity, the long free paths of sound waves, any electrons' heat and a film's interfaces are left out.", "known_error": "It usually reads low, and it failed its check on films. For about 55 bulk oxide glasses at room temperature, it gave a median 0.8 of the measured value, and 0.65 to 1.1 for eight in ten. About a quarter of those were measured as diffusivities, which we multiplied by our own heat capacities. For 19 oxide and nitride films the median was 0.8 too, but that range was 0.5 to 1.6, and it predicted the changes between one laboratory's films no better than assuming none. In–Zn and In–Ga–Zn oxides read 0.45 to 0.75, and no oxide of Hf or Zr could be checked. Other temperatures are nearly unchecked, and the cold values can be much lower still, as Si₃N₄'s was at 100 K.", "at_300_k_w_per_m_k": 0.685, "along_x_y_and_z_at_300_k_w_per_m_k": [0.682, 0.703, 0.669], "by_temperature_w_per_m_k": {"100 K": 0.341, "150 K": 0.469, "200 K": 0.563, "250 K": 0.633, "300 K": 0.685, "400 K": 0.752, "500 K": 0.792, "600 K": 0.817}}, "dielectric_response": {"method": "Perturbation theory in r²SCAN+rVV10 by our DFT code, on a shifted 2×2×2 mesh, with the ions' part from the harmonic modes at Γ. One soft mode can dominate that part in a cell.", "known_error": "These weren't themselves checked against measurements. In 356 oxide cells both constants were a median 2% above those of a method in VASP, whose static constant erred by about 25% against measured oxides. That one was 1.6 to 1.8 times too high for five of nine films with much La or Zr, and only 0.4 to 0.6 of the four highest measured constants, those of Nb₂O₅, SrTa₂O₆, LaLuO₃ and a bismuth borate.", "electronic_dielectric_constant": 3.5, "static_dielectric_constant": 13.6, "mean_born_charges_e": {"Hf": 4.84, "O": -2.18, "Si": 3.58}}, "run_times": ["r²SCAN+rVV10 relaxation, perturbation theory with a field and Allen–Feldman sums in our DFT code (102 atoms): 774 s on 16 vCPUs (AMD EPYC)."]}